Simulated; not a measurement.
{"formula": "LiCrAl6", "space_group": "P4/mmm", "property": "electric field gradients and quadrupole couplings", "method": {"name": "r²SCAN", "program": "dft", "known_error": "In our tests on 74 crystals, none a known magnet or with a U, 83 quadrupole couplings lay typically 10% from the measured ones, but small ones can be far off, and in four salts with nearly degenerate d orbitals Fe's Mössbauer splittings were mostly 1.6 to 3 times too large."}, "notes": ["The gradients are for atoms at rest. Vzz is the tensor's principal value of largest size. A coupling is the size of eQVzz/h, for the isotope's tabulated quadrupole moment Q (Stone, IAEA, INDC(NDS)-0833, 2021). A site's number counts its element's sites in the structure's order.", "The gradients are those of the magnetic state, whose order, uneven filling of the orbitals or slight distortion can give a site a gradient or an asymmetry that the structure's symmetry forbids. Where it makes a site's atoms differ, the largest is given. An NQR line leaves out the hyperfine field of that order, which would split it.", "The remaining notes are on the crystal's structure and ground state.", "r²SCAN puts the magnetic metals Cr, Fe and Co too low in energy beside many of their compounds, so one that has been made can seem unstable, most of all where that element is among its competing phases.", "A non-collinear magnetic order, of which none was calculated, may be lower.", "r²SCAN can give a metal moments that are too large, or that the real one lacks, and can choose the wrong order."], "caution": "Some of these results are doubtful; see the notes after them.", "values": {"sites": {"Li": {"Vzz_1e21_V_per_m2": -0.02}, "Cr": {"Vzz_1e21_V_per_m2": 0.75, "asymmetry": 0.0, "isotope": "53Cr", "quadrupole_coupling_size_MHz": 2.71, "highest_NQR_line_MHz": 1.35}, "Al1": {"Vzz_1e21_V_per_m2": -1.16, "asymmetry": 0.34, "Vzz_axis": "at right angles to c (towards a neighbouring Cr)", "isotope": "27Al", "quadrupole_coupling_size_MHz": 4.11, "highest_NQR_line_MHz": 1.21}, "Al2": {"Vzz_1e21_V_per_m2": 0.48, "asymmetry": 0.24, "Vzz_axis": "at right angles to c", "isotope": "27Al", "quadrupole_coupling_size_MHz": 1.71, "highest_NQR_line_MHz": 0.508}}}, "structure": {"cell": {"a": 5.598, "c": 3.888}, "sites": [["Li", "1a", 0, 0, 0], ["Cr", "1c", 0.5, 0.5, 0], ["Al", "2f", 0, 0.5, 0], ["Al", "4k", 0.2521, 0.2521, 0.5]], "relaxed_in": "r²SCAN", "starting_structure": "a calculated one from the Alexandria database"}, "ground_state": {"method": "r²SCAN", "program": "dft", "energy_above_hull_meV_per_atom": 10, "magnetic_order": "antiferromagnetic"}, "notes_on_the_results": {"notes": ["By Löwdin's projections, Al1's p orbital along the axis of Vzz holds 0.80 electrons, and the two across it 0.73 each on average; Al2's p orbital along the axis of Vzz holds 0.70 electrons, and the two across it 0.80 each on average. These counts move charge from anions to cations, so they compare only between sites with like neighbours, and to about 0.03 electron. In our tests an imbalance of under 0.2 electron followed the gradient poorly.", "At Li and Cr, a coarser mesh of k-points may change the gradient by up to a quarter, or by 0.04 × 10²¹ V/m² where it is small.", "At Li the asymmetry comes out as 0.00, and 7Li's coupling and highest NQR line as 0.018 and 0.009 MHz. Only Vzz is given as a value, and it shows only that the gradient is near zero, since in a metal so small a one may be mostly the k-mesh's noise."]}, "run_times": {"this_property": ["r²SCAN single point with electric field gradients, 2 runs (16 atoms, spin-polarised): 13 s (392 k-points) and 15 s (768 k-points) on 16 vCPUs (Intel Xeon).", "r²SCAN single point (16 atoms, 392 k-points, spin-polarised): 13 s on 16 vCPUs (Intel Xeon).", "Together these used 11 vCPU-minutes."]}}